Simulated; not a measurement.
{"formula": "CrSnSe4", "space_group": "C2/m", "property": "plasma frequency and Fermi velocity", "method": {"name": "r²SCAN+rVV10", "program": "The DFT code and BoltzTraP2 26.3.1", "known_error": "In our tests on 28 metals, its plasma frequencies missed the measured ones by 13% in the median and were mostly too high, most of all in the magnets Fe and FeSn, at 1.7 and 2.6 times the measured."}, "notes": ["BoltzTraP2 interpolated the bands from 1568 irreducible k-points. The sums over the Fermi surface are at 300 K, without spin–orbit coupling. The plasma frequency is Drude's, unscreened. All electrons are taken to have one mean free path λ, which isn't calculated. Correlations that make electrons heavier are left out.", "These are the figures of the magnetic order that is given, and can change much with that order.", "The remaining notes are on the crystal's structure and ground state.", "Without a U, r²SCAN+rVV10 can turn an insulating sulfide or selenide with moments into a metal, as r²SCAN did GaV₄S₈ in our tests, though most such metals had no gap in HSE06 either.", "r²SCAN+rVV10 can give a metal moments that are too large, or that the real one lacks, and can choose the wrong order."], "structure": {"cell": {"a": 11.933, "b": 3.651, "c": 6.566, "beta": 101.39}, "sites": [["Cr", "2a", 0, 0, 0], ["Sn", "2d", 0, 0.5, 0.5], ["Se", "4i", 0.13, 0, 0.3519], ["Se", "4i", 0.3775, 0, 0.1107]], "relaxed_in": "r²SCAN+rVV10", "starting_structure": "a calculated one from the Alexandria database"}, "values": {"plasma_frequency_eV": 2.0, "rms_fermi_velocity_1e5_m_per_s": 2.6, "resistivity_times_mean_free_path_1e-16_ohm_m2": 33.5, "lowest_plasma_frequency_eV": 1.21, "highest_plasma_frequency_eV": 2.78, "resistivity_times_mean_free_path_along_best_axis_1e-16_ohm_m2": 17.3, "resistivity_times_mean_free_path_along_worst_axis_1e-16_ohm_m2": 82.9}, "ground_state": {"method": "r²SCAN+rVV10", "program": "dft", "energy_above_hull_meV_per_atom": 64, "magnetic_order": "antiferromagnetic"}, "notes_on_the_results": {"notes": ["The plasma frequency is 2.78 eV along b, 1.65 normal to the bc plane and 1.21 along c, with a root mean square of 2.00. On their own k-mesh, these sums have 0.53 states per eV and atom at the Fermi level.", "The resistivity times λ is 17.3 × 10⁻¹⁶ Ω m² along b, 50.8 at 2° from the normal to the bc plane and 82.9 at 2° from c, with a harmonic mean of 33.5."]}, "run_times": {"this_property": ["r²SCAN+rVV10 single point with band energies, 9 runs (12 atoms, 405 k-points, spin-polarised): from 46 s (bands at 91 k-points) to 93 s (bands at 574 k-points) on 16 vCPUs (AMD EPYC), summing to 11 min.", "BoltzTraP2, band interpolation and Boltzmann transport, 4 runs (12 atoms, 14 bands): from 4 s (91 irreducible k-points) to 14 s (1,568 irreducible k-points) on 4 vCPUs (AMD EPYC), summing to 27 s.", "Together these used 3.1 vCPU-hours."]}}